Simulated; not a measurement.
{"formula": "KPO3", "space_group": "P2_1/c", "property": "point defect", "of": {"defect": "Ni on K's site", "site": ["K", "4e", 0.2282, 0.082, 0.8784]}, "method": {"name": "r²SCAN supercell at one k-point, searched from several starting structures in PBEsol, corrected for its size, and set against HSE06's band edges", "program": "VASP 6.6.1, with our DFT code for the band edges and the permittivity, and pydefect 0.10.1 for the correction", "known_error": "Twenty-nine levels of Ti to Cu, nearly all in tetrahedral semiconductors, were 0.2 eV from measured ones on average, but both in gaps of over 3.5 eV were 0.8 too high; formation energies were 0.5 eV off for Schottky and Frenkel pairs, nearly all in halides, and a like calculation of neutral oxygen vacancies was 0.8 eV off."}, "notes": ["Only the nearest neighbours are listed, so longer bonds may be left out.", "The remaining notes are on the crystal's structure and ground state.", "The gap in r²SCAN is typically 20 to 30% too narrow, by our tests."], "caution": "Some of these results are doubtful; see the notes after them.", "values": {"stable_charges": null, "transition_levels": null, "formation_energy_with_fermi_level_at_valence_band_top_eV": null, "formation_energy_with_fermi_level_in_mid_gap_eV": null}, "structure": {"cell": {"a": 7.371, "b": 11.976, "c": 11.913, "beta": 114.96}, "sites": [["K", "4e", 0.0746, 0.1425, 0.4198], ["K", "4e", 0.2282, 0.082, 0.8784], ["K", "4e", 0.3056, 0.744, 0.9002], ["P", "4e", 0.2495, 0.171, 0.1769], ["P", "4e", 0.2825, 0.5715, 0.6541], ["P", "4e", 0.3914, 0.5549, 0.1638], ["O", "4e", 0.1037, 0.2379, 0.2045], ["O", "4e", 0.1526, 0.6617, 0.6644], ["O", "4e", 0.1614, 0.045, 0.1437], ["O", "4e", 0.2727, 0.5484, 0.0278], ["O", "4e", 0.2846, 0.5737, 0.2439], ["O", "4e", 0.3175, 0.2096, 0.0824], ["O", "4e", 0.36, 0.5768, 0.5576], ["O", "4e", 0.439, 0.1505, 0.3094], ["O", "4e", 0.4678, 0.5553, 0.79]], "relaxed_in": "r²SCAN", "starting_structure": "a measured one from the Crystallography Open Database"}, "ground_state": {"method": "r²SCAN", "program": "our DFT code", "energy_above_hull_meV_per_atom": 0, "magnetic_order": "none"}, "notes_on_the_results": {"notes": ["Charges from +3 to −1 were calculated, in a supercell of 120 atoms whose images lie 11.9 Å apart. There, at one mean-value k-point, away from Γ, VASP relaxed 28 defect structures with PBEsol, and then, with r²SCAN, the best at each charge that the defect held. A relaxation stops, often at its first step in the second functional, once it is predicted to gain under 4 meV more in the first or 8 meV in the second, and that gain is counted. One that runs out of steps may have up to 50 meV left. The size correction (after Kumagai and Oba) uses a static permittivity of 4.8 to 5.5 by axis. Of two sites it is on the one that is lowest at a charge of +1, by 0.39 eV in PBEsol. Its other charges were started only there, and on another site its levels may differ.", "The band edges are HSE06's, by our DFT code, 7.0 eV apart. Aligned by the mean electrostatic potential, HSE06's valence-band top lies 0.84 eV below r²SCAN's, and its conduction-band bottom 0.29 eV above r²SCAN's, whose gap is 5.90 eV with the supercell's settings. Unless it is said below, a deep level stays put while those edges move, so its depth changes by that edge's shift.", "The defect's levels aren't settled, since at a charge of +2 and −1 a run didn't finish or didn't settle.", "The study goes on without counting those runs of the defect, so none of the numbers below is settled. That leaves no calculated state at a charge of +2, though one there may be stable. It may lie far lower, so any formation energy below may be far too high, and any charge beyond those that were calculated is a guess. As the Fermi level rises through the gap, the defect's charge goes from +1 to 0, then −1. (+1/0) lies 4.57 eV above the valence-band top and 2.46 eV below the conduction-band bottom. (0/−1) lies 6.07 eV above the valence-band top and 0.96 eV below the conduction-band bottom.", "At a charge of +1, with two unpaired electrons and 90% of the atoms' spin on one Ni, it has 5 O at 2.01 to 2.07 Å, where K had 7 O at 2.60 to 3.16 Å (of which 2 O are now 3.37 to 3.49 Å away), and lies 0.5 Å off the site, and one O atom has moved 1.2 Å towards the defect's site. At a charge of 0, with one unpaired electron and 94% of the atoms' spin on one Ni, it has 5 O at 2.09 to 2.67 Å, where K had 7 O at 2.60 to 3.16 Å (of which 2 O are now 3.43 to 3.46 Å away), and lies 0.3 Å off the site, and one O atom has moved 1.0 Å towards the defect's site. At a charge of −1, it has 3 O at 1.89 to 2.80 Å and 1 P at 2.12 Å, where K had 7 O at 2.60 to 3.16 Å (of which 4 O are now 3.68 to 4.57 Å away), and lies 1.6 Å off the site.", "Formation energy, not settled: 1.10 eV with the Fermi level in mid-gap (−2.42 eV at the valence-band top and 1.19 eV at the conduction-band bottom), under the conditions of growth that favour the defect most, with chemical potentials, counted from the elements at 0 K, of −0.12 eV for Ni and −2.65 eV for K, in equilibrium with solid Ni₃P from the Materials Project, solid KNiP₃O₉ and solid KNi₃(PO₄)(P₂O₇) from the Materials Project. Where the energy is below zero, the defect would form until it had moved the Fermi level.", "At a charge of 0 the defect can capture a hole from the valence-band top, which frees 4.57 eV. Its luminescence isn't settled, since its levels aren't, so these numbers are only for information. The atoms then move, by 5.1 amu^½ Å in mass-weighted distance, and give 1.45 eV to phonons, so the emission peaks at 3.13 eV. Of that relaxation, 0.39 eV is the correction for the cell's size, mostly for the ions' polarisation beyond it. The motion and its forces are only those within the cell. By the forces that set off that motion, the phonons' mean energy is 60 meV, and so the Huang–Rhys factor is 24. That makes the band 0.69 eV wide at half its height in the cold, and 0.77 eV at 300 K. The two states' parabolas cross 1.7 eV up, which is the classical barrier to capture without light. Any error in HSE06's gap passes into these energies.", "At a charge of +3 and −1 at least one starting structure didn't settle, or rearranged the whole cell, and is left out. It didn't settle on every site, so a lower one may have been missed. Where Ni has a partly filled d or f shell, its levels are less sure, since r²SCAN misplaces such a shell. At a charge of +3 a state with two unpaired electrons lay lowest in PBEsol, but had some of its charge in a band. So the one that was kept, with no unpaired electrons, may be an excited state, and that charge more stable than it seems.", "These further numbers aren't settled. A state at a charge of +2 isn't counted, since the run of another spin didn't settle. If it is counted, then by r²SCAN's own states, at +3, +2, +1, 0 and −1, (+2/+1) lies 0.10 eV above the valence-band top.", "Another form of this crystal is 5 meV per atom lower, so this one may be unstable to a distortion that this supercell can't hold."]}, "run_times": {"this_property": ["Our DFT code, r²SCAN single point (60 atoms, 12 k-points): 10 s on 16 vCPUs (Intel Xeon).", "Our DFT code, HSE06 single point with band energies (60 atoms, 6 k-points, bands at 1 k-point): 5.4 min on 32 vCPUs (AMD EPYC).", "Our DFT code, r²SCAN single point with band energies (60 atoms, 24 k-points, bands at 4 k-points): 31 s on 16 vCPUs (Intel Xeon).", "Our DFT code, r²SCAN DFPT Γ-point phonons, permittivity and Born charges with their ground state (60 atoms, 12 k-points, further k-points of its own for the field's response): 4.8 min on 16 vCPUs (Intel Xeon).", "pydefect, finite-size charge corrections, 28 runs: 2 to 3 s each on 4 vCPUs, summing to 65 s.", "Its runs, timed or not, include those on the perfect crystal, and any on an element, but not those behind its hull of competing phases."]}}